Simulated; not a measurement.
{"material": "amorphous SiO₂/largely crystalline HfO₂ with an oxide layer of 50% Pa and 50% Ti, at 3.6×10¹⁴ cations/cm²", "family": "thinner and thicker dipole layers between amorphous silica and largely crystalline hafnia", "design": {"dopant": "Pa", "codopant": "Ti", "share": 50, "cations": 4}, "added_cations_1e14_per_cm2": {"Pa": 1.81, "Ti": 1.81}, "method": "Learned potentials made this structure. NEP89 quenched the two films, and PET-MAD relaxed them, and then, with every mass set to 25 u, melted the middle of the stack at 5000 K, held it at 3200 K for 4.5 ps, cooled it to 1400 K in 9 ps and then to 100 K, and relaxed it. r²SCAN at 500 eV (PAW, Γ point, dipole correction) then relaxed it for up to 12 steps, towards 0.12 eV/Å. Atoms tagged 0 stayed where the potentials put them, and those tagged 2 moved as one body. The undoped stacks' and crystalline oxides' values were calculated beforehand in the DFT code, with the same PAW files. A threshold shift is the vacuum step of a blank, which is the same stack with a layer of HfO₂, less this stack's. The blank's layer has as many cations as this one. What HSE06 adds to the blank is taken from a blank with eight. No cell was tested for whether bonds still join the silica to the hafnia.", "check_against_measurements": "At this dose the method failed its check. With La, Al and Y, mean shifts from the blank were 0.165 V off, where predicting no shift gives 0.166, though the three came out in the measured order. From the stack with no layer, which wasn't the check's zero, they were 0.05 V off. The measured values were interpolated or scaled from other doses, and the other elements and quantities are unchecked at this one. No measured shift was compared for Pa. Measured with Ti alone, in other stacks: about +0.25 V for 1 nm of its oxide (Maeng et al., Applied Physics Letters 96, 082905, 2010).", "limits": "There is no silicon channel, gate metal or fixed charge, and the layer was put at the interface by hand. The potentials have no explicit long-range electrostatics. PET-MAD's energies favour large dipoles more than r²SCAN's do, so it probably exaggerates differences between layers. The slab's free faces can set its gap. The melt's height is fixed by an assumed volume for each oxide, which the added thickness mostly repeats.", "note": "This is one small glass. Its step scatters from glass to glass by 0.6 to 1.2 V, depending on the layer, so only the mean of many is a prediction. A state's shares are as the DFT code divides it among the atoms, and another division would give other shares.", "zero_of_the_shifts": "The blank only adds HfO₂ to HfO₂, which should shift nothing, yet its vacuum step lies 0.21 ± 0.05 V from that of the stack with no layer, for an unknown cause. So the zero of these shifts is unsure by about that much, and those from the blank were mostly more negative than the measured ones. This layer's mean shift is negative from the blank and positive from the stack with no layer, so the calculation doesn't show which way it moves a threshold.", "threshold_shift_of_all_cells_V": {"mean": -0.113, "standard_error": 0.058, "cells": 128, "mean_from_the_stack_with_no_layer": 0.1}, "r2SCAN": {"vacuum_step_hafnia_less_silica_eV": -1.19, "slab_gap_eV": 2.359, "highest_filled_state_shares": {"Si": 0.0, "O": 0.95, "Hf": 0.04, "Ti": 0.0, "Pa": 0.0}, "lowest_empty_state_shares": {"Si": 0.0, "O": 0.13, "Hf": 0.0, "Ti": 0.14, "Pa": 0.72}, "threshold_shift_V": -0.253, "largest_force_left_eV_per_angstrom": 0.278, "dopants": {"Pa": {"effective_coordination_number": 4.8, "oxygen_bond_angstrom": 2.15, "share_of_its_oxygens_on_Si": 0.4, "share_of_its_oxygens_on_Hf": 0.6}, "Ti": {"effective_coordination_number": 4.56, "oxygen_bond_angstrom": 1.874, "share_of_its_oxygens_on_Si": 0.4, "share_of_its_oxygens_on_Hf": 0.6}}, "Si_O_Si_bridges": 44, "oxygens_on_one_Si": 8, "O_O_bonds": 0}, "structure_from_the_learned_potentials": {"cell_angstrom": [10.5, 10.5, 28.0], "elements": "Si O O O O O O Si O Si O O Si O Si Si O O O O O O O Si O Si Si Si O Si O O Si O Si O O O Si Si O O O O O O Si Si O O O O O O Si Si O O O O O Si Si O O O O Si O Si O Si Hf O O Hf O O Hf Hf Hf O O Hf O O Hf O O O O O O Hf Hf O O Hf O O O O O O O O Hf O O Hf O O Hf Hf O O Hf O O O O O O Hf O Hf O O O Hf O O O Hf Hf Hf Hf O O O O O Hf Hf O O O Ti O O O O O O Pa Ti Pa", "tags": "1110101010101110100110010101011000111110100101100001110011010011010000012111122211122211212122121112111211122212212212112221211112122121212122221111111111111", "positions_angstrom": [[7.177, 4.124, 12.146], [3.132, 10.467, 11.017], [0.726, 4.011, 13.758], [4.388, 4.452, 6.313], [9.145, 7.936, 12.204], [7.135, 4.186, 6.246], [1.759, 2.028, 11.992], [8.097, 5.47, 6.622], [6.548, 0.041, 12.461], [2.338, 1.19, 6.058], [6.318, 1.014, 10.058], [5.652, 2.505, 7.691], [4.842, 7.719, 9.816], [4.75, 6.359, 10.729], [6.958, 1.212, 13.501], [0.326, 8.301, 8.683], [5.772, 4.857, 12.566], [5.387, 7.601, 8.291], [7.51, 8.94, 7.224], [5.472, 8.937, 10.672], [1.209, 6.231, 12.899], [2.685, 3.723, 8.026], [7.8, 0.941, 7.815], [0.523, 2.643, 11.087], [9.202, 10.196, 5.669], [6.54, 10.128, 10.918], [0.176, 9.542, 6.0], [1.558, 4.698, 12.483], [9.549, 5.746, 5.921], [3.225, 1.525, 11.433], [7.443, 6.709, 10.248], [5.148, 8.707, 6.029], [6.307, 1.23, 8.462], [0.181, 9.492, 7.614], [2.448, 9.074, 10.677], [3.87, 6.76, 13.246], [9.56, 7.79, 9.511], [2.149, 8.435, 12.12], [7.339, 5.288, 9.382], [5.132, 10.328, 6.285], [7.206, 2.63, 12.731], [1.743, 5.409, 6.085], [5.978, 4.854, 8.527], [0.697, 4.265, 11.189], [0.517, 6.892, 7.892], [3.397, 2.201, 9.937], [2.358, 7.368, 13.301], [0.481, 6.482, 6.318], [0.49, 7.967, 5.533], [2.345, 2.781, 5.6], [3.814, 0.568, 5.74], [3.296, 8.139, 9.675], [1.094, 9.133, 9.843], [9.792, 2.15, 12.005], [2.765, 4.144, 6.455], [6.256, 7.944, 6.96], [7.43, 4.142, 10.535], [1.711, 7.957, 14.633], [8.501, 5.274, 8.197], [4.229, 1.868, 12.607], [6.557, 0.323, 5.623], [7.849, 10.387, 6.553], [4.423, 5.644, 12.156], [7.915, 9.425, 10.489], [1.267, 0.123, 5.428], [0.801, 2.302, 9.538], [5.297, 0.058, 7.911], [2.272, 2.344, 8.771], [1.971, 1.234, 7.641], [5.749, 4.013, 7.137], [7.004, 6.656, 6.342], [8.517, 7.931, 10.694], [10.068, 2.17, 22.137], [4.715, 0.417, 18.631], [7.163, 5.714, 16.877], [0.62, 5.621, 18.408], [1.972, 0.416, 18.909], [3.671, 3.919, 22.563], [2.228, 7.418, 21.042], [4.819, 5.667, 22.13], [3.288, 3.958, 16.989], [9.598, 9.113, 16.169], [7.225, 7.405, 18.837], [10.067, 5.669, 22.145], [6.068, 5.668, 20.545], [6.11, 0.417, 22.511], [0.698, 2.121, 18.431], [1.919, 3.947, 18.899], [8.919, 7.42, 22.572], [10.029, 1.553, 16.165], [8.922, 0.426, 22.571], [2.009, 2.228, 16.999], [8.92, 3.918, 22.567], [4.817, 9.165, 22.135], [0.629, 9.2, 18.476], [0.818, 9.163, 20.56], [4.412, 5.8, 16.849], [8.369, 4.05, 17.173], [5.917, 1.422, 14.676], [0.862, 3.921, 22.51], [7.238, 9.158, 16.92], [4.713, 3.905, 18.523], [7.202, 3.978, 18.876], [3.346, 9.166, 20.748], [1.936, 5.674, 16.925], [9.922, 7.58, 18.504], [3.228, 7.434, 17.278], [8.598, 2.171, 20.748], [0.862, 0.419, 22.51], [7.484, 7.42, 21.038], [3.499, 3.63, 15.008], [3.67, 7.417, 22.562], [10.069, 9.169, 22.147], [5.77, 5.696, 18.404], [8.597, 9.172, 20.761], [3.342, 5.668, 20.746], [8.412, 0.36, 17.05], [0.825, 2.168, 20.554], [4.544, 2.093, 16.788], [4.413, 9.098, 16.87], [0.816, 5.672, 20.558], [3.349, 2.166, 20.753], [6.111, 3.924, 22.51], [5.85, 2.142, 18.378], [3.671, 0.416, 22.566], [5.808, 9.172, 18.412], [7.244, 0.394, 18.838], [9.911, 0.357, 18.415], [1.942, 7.38, 18.908], [7.485, 0.421, 21.043], [1.912, 9.171, 17.005], [8.596, 5.671, 20.757], [6.11, 7.414, 22.506], [8.458, 7.386, 17.129], [7.482, 3.921, 21.038], [3.253, 0.379, 17.089], [4.817, 2.168, 22.142], [8.36, 0.691, 14.221], [6.071, 2.174, 20.56], [9.916, 3.672, 18.402], [0.861, 7.42, 22.52], [6.071, 9.164, 20.553], [2.233, 3.917, 21.037], [2.234, 0.417, 21.039], [9.19, 6.83, 14.799], [3.076, 0.692, 15.071], [9.656, 5.67, 17.005], [9.586, 5.132, 14.122], [0.463, 10.417, 13.642], [7.44, 2.172, 16.992], [8.965, 3.794, 15.109], [3.136, 4.621, 12.111], [4.648, 7.435, 18.761], [8.441, 4.96, 12.784], [10.228, 1.864, 14.153], [4.156, 1.996, 14.542], [10.108, 8.639, 14.089]]}, "structure_after_r2SCAN": {"cell_angstrom": [10.5, 10.5, 28.0], "elements": "Si O O O O O O Si O Si O O Si O Si Si O O O O O O O Si O Si Si Si O Si O O Si O Si O O O Si Si O O O O O O Si Si O O O O O O Si Si O O O O O Si Si O O O O Si O Si O Si Hf O O Hf O O Hf Hf Hf O O Hf O O Hf O O O O O O Hf Hf O O Hf O O O O O O O O Hf O O Hf O O Hf Hf O O Hf O O O O O O Hf O Hf O O O Hf O O O Hf Hf Hf Hf O O O O O Hf Hf O O O Ti O O O O O O Pa Ti Pa", "tags": "1110101010101110100110010101011000111110100101100001110011010011010000012111122211122211212122121112111211122212212212112221211112122121212122221111111111111", "positions_angstrom": [[7.189, 4.014, 12.089], [3.05, 10.547, 10.667], [0.662, 4.276, 13.657], [4.388, 4.452, 6.313], [9.162, 8.066, 12.032], [7.135, 4.186, 6.246], [1.841, 2.028, 11.974], [8.097, 5.47, 6.622], [6.706, -0.1, 12.391], [2.338, 1.19, 6.058], [6.268, 1.001, 10.056], [5.652, 2.505, 7.691], [4.81, 7.675, 9.79], [4.776, 6.261, 10.6], [7.017, 1.097, 13.428], [0.326, 8.301, 8.683], [5.723, 4.654, 12.418], [5.387, 7.601, 8.291], [7.51, 8.94, 7.224], [5.377, 8.902, 10.694], [1.336, 6.432, 12.425], [2.685, 3.723, 8.026], [7.8, 0.941, 7.815], [0.555, 2.595, 11.108], [9.202, 10.196, 5.669], [6.489, 10.078, 10.845], [0.176, 9.542, 6.0], [1.503, 4.825, 12.3], [9.549, 5.746, 5.921], [3.255, 1.52, 11.279], [7.432, 6.658, 10.251], [5.148, 8.707, 6.029], [6.307, 1.23, 8.462], [0.181, 9.492, 7.614], [2.468, 9.075, 10.634], [4.002, 6.666, 13.072], [9.472, 7.792, 9.36], [2.444, 8.672, 12.209], [7.348, 5.249, 9.374], [5.132, 10.328, 6.285], [7.232, 2.514, 12.657], [1.743, 5.409, 6.085], [5.978, 4.854, 8.527], [0.619, 4.227, 11.1], [0.517, 6.892, 7.892], [3.448, 2.316, 9.876], [2.542, 7.349, 13.114], [0.481, 6.482, 6.318], [0.49, 7.967, 5.533], [2.345, 2.781, 5.6], [3.814, 0.568, 5.74], [3.248, 8.06, 9.659], [1.023, 8.987, 9.966], [9.897, 2.105, 12.128], [2.765, 4.144, 6.455], [6.256, 7.944, 6.96], [7.502, 4.069, 10.489], [1.931, 7.598, 14.56], [8.501, 5.274, 8.197], [4.384, 1.712, 12.354], [6.557, 0.323, 5.623], [7.849, 10.387, 6.553], [4.432, 5.506, 11.993], [7.8, 9.378, 10.255], [1.267, 0.123, 5.428], [0.822, 2.214, 9.568], [5.297, 0.058, 7.911], [2.272, 2.344, 8.771], [1.971, 1.234, 7.641], [5.749, 4.013, 7.137], [7.004, 6.656, 6.342], [8.462, 7.935, 10.553], [9.682, 1.986, 21.545], [4.325, 0.21, 18.092], [6.884, 5.491, 16.335], [0.272, 5.415, 17.83], [1.588, 0.334, 18.266], [3.284, 3.735, 21.972], [1.842, 7.233, 20.45], [4.433, 5.483, 21.538], [2.953, 3.83, 16.418], [9.378, 9.0, 15.981], [6.852, 7.221, 18.26], [9.68, 5.485, 21.554], [5.682, 5.484, 19.953], [5.724, 0.233, 21.919], [0.311, 1.952, 17.849], [1.585, 3.705, 18.28], [8.533, 7.236, 21.98], [9.668, 1.502, 16.138], [8.536, 0.242, 21.98], [1.463, 2.184, 16.153], [8.534, 3.734, 21.975], [4.431, 8.981, 21.544], [0.155, 8.993, 17.875], [0.432, 8.978, 19.968], [4.054, 5.639, 16.246], [8.036, 3.803, 16.721], [5.831, 1.189, 14.493], [0.475, 3.737, 21.918], [6.897, 8.932, 16.336], [4.349, 3.766, 17.956], [6.811, 3.809, 18.341], [2.96, 8.982, 20.156], [1.566, 5.455, 16.343], [9.547, 7.232, 17.93], [2.812, 7.264, 16.593], [8.212, 1.986, 20.156], [0.476, 0.235, 21.918], [7.098, 7.235, 20.447], [3.343, 3.477, 14.494], [3.284, 7.233, 21.971], [9.683, 8.985, 21.555], [5.4, 5.544, 17.818], [8.211, 8.987, 20.169], [2.956, 5.484, 20.155], [8.059, 0.186, 16.576], [0.439, 1.984, 19.963], [4.103, 1.922, 16.333], [4.025, 8.96, 16.276], [0.43, 5.488, 19.966], [2.963, 1.982, 20.162], [5.725, 3.74, 21.919], [5.462, 1.965, 17.867], [3.285, 0.231, 21.975], [5.428, 8.976, 17.825], [6.82, 0.188, 18.266], [9.47, 0.132, 18.081], [1.562, 7.211, 18.27], [7.098, 0.236, 20.452], [1.478, 9.095, 16.433], [8.21, 5.486, 20.165], [5.724, 7.23, 21.914], [8.083, 7.219, 16.573], [7.095, 3.737, 20.446], [2.902, 0.155, 16.552], [4.431, 1.984, 21.551], [8.38, 0.617, 14.245], [5.685, 1.99, 19.968], [9.557, 3.625, 17.997], [0.474, 7.236, 21.928], [5.685, 8.98, 19.961], [1.846, 3.733, 20.446], [1.848, 0.232, 20.448], [9.006, 6.951, 14.454], [2.84, 0.574, 14.539], [9.388, 5.38, 16.197], [9.48, 5.039, 14.199], [0.401, 10.34, 13.607], [7.073, 2.022, 16.554], [8.917, 3.409, 14.759], [3.073, 4.589, 11.931], [4.285, 7.269, 18.124], [8.338, 4.938, 12.806], [10.45, 1.84, 14.221], [4.075, 1.828, 14.227], [10.116, 8.557, 13.911]]}, "run_times": ["melt and quench of 2 cells with the learned potential PET-MAD, 64 runs (157 atoms): 2,881 to 5,072 s each on 4 vCPUs (AMD EPYC, Intel Xeon).", "r²SCAN relaxation, 128 runs (157 atoms): 194 to 1,286 s each on 16 vCPUs (AMD EPYC, Intel Xeon).", "HSE06 single point, 4 runs (157 atoms): 409 to 692 s each on 16 vCPUs (AMD EPYC)."]}